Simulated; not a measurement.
{"formula": "C4H6N2O3", "space_group": "P2_12_12_1", "property": "orbital make-up of the electronic states", "method": {"name": "r²SCAN+rVV10, with Löwdin's projections of the states", "program": "our DFT code", "known_error": "In our tests on 61 crystals, our DFT code and VASP agreed within 0.05 eV on a centre and 1 point on a share nine times in ten, but another choice of orbitals often changes a share by 10 to 60% of itself, and typically moves a centre by 0.1 eV, or by 0.3 for an early metal's d and 0.7 for a metal's p."}, "notes": ["Our DFT code projects the states on free atoms' orbitals, made orthogonal by Löwdin's method, and our own script averages over energy, so counts and shares are approximate.", "A shell's centre is the mean energy of the middle 80% of its filled states, over all its element's atoms, and its marks are the means around their 10% and 90% points. Its count includes its share of the bonds, so a formally empty shell has one too.", "Energies are from the valence-band top, and states are counted down to −12 eV. A shell may have gaps between its marks, so its centre is a mean and needn't be a level. Weight in a distant band can pull a mark far out, and the centre too.", "The shares of the highest filled and the lowest empty state are means over any states that are degenerate with them. Those within 0.3 eV can differ, since a flatter band nearby can outweigh that state.", "The rest of the states lies in shells that aren't named, such as most elements' outer s, or in no orbital, as between the atoms.", "The remaining notes are on the crystal's structure and ground state.", "In a crystal of molecules, the gap in r²SCAN+rVV10 was typically 35 to 45% narrower than by G₀W₀ in our tests."], "caution": "Some of these results are doubtful; see the notes after them.", "values": {"filled_shells": {"C 2p": {"electrons_per_atom": 2.6, "centre_eV": -4.98, "lower_mark_eV": -9.0, "upper_mark_eV": -2.4}, "H 1s": {"electrons_per_atom": 0.7, "centre_eV": -5.77, "lower_mark_eV": -10.6, "upper_mark_eV": -2.3}, "O 2p": {"electrons_per_atom": 4.6, "centre_eV": -3.72, "lower_mark_eV": -8.2, "upper_mark_eV": -0.4}, "N 2p": {"electrons_per_atom": 2.7, "centre_eV": -5.08, "lower_mark_eV": -8.6, "upper_mark_eV": -0.6}}, "shares_within_0.3_eV_of_the_valence_band_top_percent": {"O 2p": 59, "N 2p": 22, "C 2p": 7, "H 1s": 1, "the rest": 11}, "shares_within_0.3_eV_of_the_conduction_band_bottom_percent": {"N 2p": 67, "O 2p": 21, "H 1s": 6, "C 2p": 2, "the rest": 4}, "shares_of_the_highest_filled_state_percent": {"O 2p": 57, "N 2p": 22, "C 2p": 9, "H 1s": 1, "the rest": 11}, "shares_of_the_lowest_empty_state_percent": {"N 2p": 65, "O 2p": 23, "H 1s": 6, "C 2p": 2, "the rest": 4}}, "structure": {"cell": {"a": 6.309, "b": 7.832, "c": 10.686}, "sites": [["C", "4a", 0.1218, 0.0525, 0.2641], ["C", "4a", 0.116, 0.8219, 0.6692], ["C", "4a", 0.1342, 0.6863, 0.5683], ["C", "4a", 0.2405, 0.9891, 0.6482], ["H", "4a", 0.0523, 0.3388, 0.8089], ["H", "4a", 0.0432, 0.5847, 0.2551], ["H", "4a", 0.1324, 0.9661, 0.3439], ["H", "4a", 0.1382, 0.44, 0.5419], ["H", "4a", 0.143, 0.1025, 0.657], ["H", "4a", 0.1746, 0.0077, 0.0601], ["O", "4a", 0.1236, 0.2975, 0.4504], ["O", "4a", 0.1325, 0.5304, 0.6132], ["O", "4a", 0.1418, 0.7242, 0.458], ["N", "4a", 0.2387, 0.6804, 0.866], ["N", "4a", 0.2473, 0.7936, 0.7808]], "relaxed_in": "r²SCAN+rVV10", "starting_structure": "a measured one from the Crystallography Open Database"}, "ground_state": {"method": "r²SCAN+rVV10", "program": "our DFT code", "energy_above_hull_meV_per_atom": 396, "magnetic_order": "none"}, "notes_on_the_results": {"notes": ["What a shell has below the lowest energy that is counted, as in the 2s bands of N, O and F, is left out, so its count can be short. That limit may run through a band here, so the marks and centres of H 1s may depend on it.", "The remaining notes are on the crystal's structure and ground state.", "Its volume ends 8% smaller than in the measured structure from which it began. The calculation leaves out thermal and zero-point expansion."]}, "run_times": {"this_property": ["Our DFT code, r²SCAN+rVV10 single point with density of states (60 atoms, 48 k-points, 378-point k-mesh for the density of states): 87 s on 16 vCPUs (AMD EPYC)."]}}